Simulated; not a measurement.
{"formula": "CrV3(PO4)6", "space_group": "R3", "property": "orbital make-up of the electronic states", "method": {"name": "r²SCAN+U (U = 1 eV on Cr and 1 eV on V), with Löwdin's projections of the states", "program": "our DFT code", "known_error": "In our tests on eleven compounds of Cr to Ni, VASP's U, which acts on other orbitals than our DFT code's, gave the d states 1 to 9 points more of the valence edge, in one made the lowest empty state another band's, and moved the d states' centre up by up to 0.4 eV and the anion's p down by up to 0.6 in the five where those were compared, while another choice of orbitals often changes a share by 10 to 60% of itself."}, "notes": ["Our DFT code projects the states on free atoms' orbitals, made orthogonal by Löwdin's method, and our own script averages over energy, so counts and shares are approximate.", "A shell's centre is the mean energy of the middle 80% of its filled states, over all its element's atoms, and its marks are the means around their 10% and 90% points. Its count includes its share of the bonds, so a formally empty shell has one too.", "What a shell has below the lowest energy that is counted, as in the 2s bands of N, O and F, is left out, so its count can be short.", "Energies are from the valence-band top, and states are counted down to −12 eV. A shell may have gaps between its marks, so its centre is a mean and needn't be a level. Weight in a distant band can pull a mark far out, and the centre too.", "The U lowers the filled states of the shell that it acts on and raises the empty ones, so these figures depend on its size.", "The shares of the highest filled and the lowest empty state are means over any states that are degenerate with them. Those within 0.3 eV can differ, since a flatter band nearby can outweigh that state.", "The rest of the states lies in shells that aren't named, such as most elements' outer s, or in no orbital, as between the atoms. Most metals' empty p shells aren't projected on, so their neighbours' counts and shares take in part of that weight.", "The remaining notes are on the crystal's structure and ground state.", "In our tests on oxides, the gap in r²SCAN with a U missed measured ones by 0.5 eV on average, and was about as often too wide as too narrow.", "r²SCAN+U can choose the wrong magnetic order, or give one to a crystal that really has none."], "caution": "The crystal's structure or ground state is in some doubt; see the notes after the results.", "values": {"filled_shells": {"Cr 3d": {"electrons_per_atom": 4.0, "centre_eV": -2.06, "lower_mark_eV": -5.9, "upper_mark_eV": 0.0}, "V 3d": {"electrons_per_atom": 2.8, "centre_eV": -5.03, "lower_mark_eV": -8.5, "upper_mark_eV": -2.1}, "P 3p": {"electrons_per_atom": 1.0, "centre_eV": -5.89, "lower_mark_eV": -7.5, "upper_mark_eV": -2.7}, "O 2p": {"electrons_per_atom": 4.9, "centre_eV": -3.72, "lower_mark_eV": -7.5, "upper_mark_eV": -1.2}}, "shares_within_0.3_eV_of_the_valence_band_top_percent": {"Cr 3d": 55, "O 2p": 37, "V 3d": 3, "P 3p": 2, "the rest": 4}, "shares_within_0.3_eV_of_the_conduction_band_bottom_percent": {"V 3d": 72, "O 2p": 22, "P 3p": 2, "the rest": 3}, "shares_of_the_highest_filled_state_percent": {"Cr 3d": 51, "O 2p": 41, "V 3d": 3, "P 3p": 2, "the rest": 3}, "shares_of_the_lowest_empty_state_percent": {"V 3d": 75, "O 2p": 19, "P 3p": 3, "the rest": 3}, "other_spins_edge_below_the_valence_band_top_eV": 0.75, "other_spins_edge_above_the_conduction_band_bottom_eV": 0.08, "top_and_bottom_have_opposite_spins": false}, "structure": {"cell": {"a": 8.3, "c": 21.454}, "sites": [["Cr", "3a", 0, 0, 0.0016], ["V", "3a", 0, 0, 0.2211], ["V", "3a", 0, 0, 0.4983], ["V", "3a", 0, 0, 0.7168], ["P", "9b", 0.0038, 0.2824, 0.108], ["P", "9b", -0.0023, 0.7198, 0.6093], ["O", "9b", -0.0112, 0.8136, 0.549], ["O", "9b", 0.064, 0.2099, 0.7634], ["O", "9b", 0.0023, 0.8226, 0.2695], ["O", "9b", 0.0708, 0.218, 0.0538], ["O", "9b", 0.1444, 0.4915, 0.1174], ["O", "9b", 0.1864, 0.7409, 0.6164], ["O", "9b", 0.1557, 0.4753, 0.8352], ["O", "9b", 0.192, 0.7315, 0.3313]], "relaxed_in": "r²SCAN+U (U = 1 eV on Cr and 1 eV on V)", "starting_structure": "a calculated one from the Materials Project"}, "ground_state": {"method": "r²SCAN+U", "program": "our DFT code", "energy_above_hull_meV_per_atom": 36, "magnetic_order": "ferromagnetic", "kind_of_order_is_decided_in_this_method": false}, "notes_on_the_results": {"notes": ["The remaining notes are on the crystal's structure and ground state.", "The magnetic order is undecided, since the lowest states are too close to rank with confidence. The spins lie 8.3 Å or more apart and hardly couple, so they would be paramagnetic at all but the lowest temperatures."]}, "run_times": {"this_property": ["Our DFT code, r²SCAN+U single point with density of states (34 atoms, 5×5×5 k-mesh, 8×8×8 k-mesh for the density of states, spin-polarised): 3.5 min on 16 vCPUs (AMD EPYC)."]}}